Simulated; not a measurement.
{"formula": "ScPO4", "space_group": "Cmcm", "property": "refractive index and optical absorption", "method": {"name": "r²SCAN by independent particles, moved to HSE06's gap, without excitons, local fields, phonons or spin–orbit coupling", "program": "dft", "known_error": "In our tests on 54 crystals with direct gaps over 1.2 eV, it missed the refractive index measured below the gap by 3% on average, while Abbe numbers were about a quarter too high, and absorption near the edge was often only half the measured."}, "notes": ["Coordinates of k are in the reciprocal axes of the conventional cell.", "The remaining notes are on the crystal's structure and ground state.", "The gap in r²SCAN is typically 20 to 30% too narrow, by our tests."], "structure": {"cell": {"a": 5.293, "b": 8, "c": 6.678}, "sites": [["Sc", "4a", 0, 0, 0], ["P", "4c", 0, 0.3526, 0.25], ["O", "8f", 0, 0.2487, 0.0604], ["O", "8g", 0.241, 0.4661, 0.25]], "relaxed_in": "r²SCAN", "starting_structure": "a calculated one from the Open Quantum Materials Database"}, "values": {"refractive_index_at_long_wavelengths": 1.74, "electronic_permittivity": 3.02, "refractive_index_at_589_nm": 1.76, "refractive_index_at_589_nm_by_polarisation": {"along a": 1.71, "along b": 1.8, "along c": 1.76}, "birefringence_at_long_wavelengths": 0.088, "birefringence_at_589_nm": 0.095, "abbe_number": 53, "onset_of_direct_absorption_at_1_per_μm_eV": 5.9, "onset_above_band_gap_eV": 0.46, "onset_of_direct_absorption_at_10_per_μm_eV": 6.86, "direct_absorption_at_589_nm_per_μm": 0, "efficiency_of_an_ideal_solar_cell_0.5_μm_thick_by_direct_absorption_percent": 0.0}, "ground_state": {"method": "r²SCAN", "program": "dft", "energy_above_hull_meV_per_atom": 61, "magnetic_order": "none"}, "notes_on_the_results": {"notes": ["Every transition is moved up by 1.43 eV, which makes the least direct gap 5.62 eV, as in HSE06. The band gap in HSE06 is 5.43 eV, and without phonons nothing is absorbed between the two.", "The transition across r²SCAN's least direct gap, at the zone-boundary point k = (0, 1, 0), is forbidden or nearly so: its Kane energy 2|p|²/m is under 0.01 eV. The first transition at that point whose mean Kane energy is 1 eV or more lies 1.55 eV higher.", "Some polarisation reaches 1 per μm at 5.75 eV, and at 6.52 eV all of them do, a spread of 0.77 eV. By axis, it is first reached at 5.75 eV along a, 6.52 eV along b and 6.12 eV along c.", "Up to 13 eV, the mean ε₂, smoothed by 0.1 eV, has peaks of 3.8 at 7.4 eV, 2.5 at 8.5 eV, 3.2 at 10.2 eV and 3.3 at 10.9 eV.", "The onsets share the error of HSE06's gap. In our tests on crystals other than halides to which it gave 4 to 6 eV, HSE06 missed 14 measured band gaps by 0.4 eV on average, nearly always too narrow, and 28 edges of absorption by as much, either way.", "The remaining notes are on the crystal's structure and ground state.", "The crystal lies 61 meV per atom above another structure of this formula, a measured one (COD 9001949) in space group I4_1/amd."]}, "run_times": {"this_property": ["HSE06 single point with band energies (12 atoms, 48 k-points, bands at 2 k-points): 16 s on 16 vCPUs (Intel Xeon).", "r²SCAN single point with independent-particle optics (12 atoms, 144 k-points, 72-point k-mesh for the optics, 83 bands, k·p interpolation between the k-points): 60 s on 4 vCPUs (Intel Xeon).", "r²SCAN single point with independent-particle optics (12 atoms, 144 k-points, 1 k-point for the optics, 30 empty bands): 18 s on 4 vCPUs (Intel Xeon).", "Together these used 9.5 vCPU-minutes."]}}